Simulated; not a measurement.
{"formula": "RbNaCe2S4", "space_group": "Imma", "property": "a calculation that gave no result", "of": {"calculation": "a fit to the energies of spin orders", "settings": {"transition": "Curie"}}, "method": {"name": "a fit to the energies of spin orders, for the crystal as relaxed in r²SCAN+rVV10", "program": "The DFT code for the ground state"}, "notes": ["The remaining notes are on the crystal's structure and ground state.", "r²SCAN leaves the 4f electron of trivalent Ce at the Fermi level, which can make an insulator a metal. A partly filled 4f shell has several states in r²SCAN, and a calculation can end in one that is up to 0.1 eV per atom above the lowest.", "Beside the open 4f shell of trivalent Ce, Eu or Yb, the gap in r²SCAN+rVV10 usually opens at the 4f levels, and was 4 to 8 times too narrow in our tests on five oxides.", "r²SCAN+rVV10 can choose the wrong magnetic order, or give one to a crystal that really has none."], "caution": "Some of these results are doubtful; see the notes after them.", "structure": {"cell": {"a": 8.409, "b": 8.615, "c": 12.079}, "sites": [["Rb", "4c", 0.25, 0.25, 0.25], ["Na", "4a", 0, 0, 0], ["Ce", "4b", 0, 0, 0.5], ["Ce", "4d", 0.25, 0.25, 0.75], ["S", "8h", 0, 0.0285, 0.7387], ["S", "8i", 0.2328, 0.25, 0.5132]], "relaxed_in": "r²SCAN+rVV10", "starting_structure": "a calculated one from the Alexandria database"}, "ground_state": {"method": "r²SCAN+rVV10", "program": "dft", "energy_above_hull_meV_per_atom": 43, "magnetic_order": "ferromagnetic", "kind_of_order_is_decided_in_this_method": false}, "notes_on_the_results": {"notes": ["Those differ slightly, which adds to the error of any difference between the runs, and can by itself fail a check.", "The calculation in r²SCAN+rVV10 gave no ordering temperature. The couplings were to be fitted to the energies of collinear orders. 14 runs were made, in cells of up to 32 atoms, of which 1 is left out, for moments that changed their sizes or directions. The k-meshes have 24 to 48 points. That leaves too few to fix the couplings, so there are no values. Spins that turn over or change size with their order don't follow a Heisenberg model.", "The remaining notes are on the crystal's structure and ground state.", "The magnetic order is undecided, since the lowest states are too close to rank with confidence.", "The gap depends on the order: in r²SCAN+rVV10 and on the same k-points, another state, with opposed spins and no net moment, has a gap that is 0.07 eV wider."]}, "run_times": {"this_calculation": ["r²SCAN+rVV10 single point, 3 runs (spin-polarised): from 17 s (16 atoms, 48 k-points) to 31 s (32 atoms, 30 k-points) on 16 vCPUs (AMD EPYC), summing to 67 s.", "r²SCAN+rVV10 single point, 11 runs (spin-polarised): from 34 s (16 atoms, 48 k-points) to 15 min (32 atoms, 24 k-points) on 16 vCPUs (AMD EPYC), summing to 29 min.", "Together these used 8.1 vCPU-hours."]}}